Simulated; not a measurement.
{"formula": "C8H14ClN3O4S", "space_group": "P2_1", "property": "refractive index and optical absorption", "method": {"name": "r²SCAN+rVV10 by independent particles, moved to HSE06's gap, without excitons, local fields, phonons or spin–orbit coupling", "program": "dft", "known_error": "In our tests on three crystals of molecules or rare-gas atoms the refractive index was 6 to 9% too high, partly because their relaxed cells are denser than the measured ones."}, "notes": ["The onsets rest on HSE06's gap, which is too narrow in such crystals, and leave out excitons, which lower a real edge and so take back much of that error, or reverse it. In our two tests, that gap lay 0.3 and 0.4 eV above the measured edge of absorption.", "Coordinates of k are in the reciprocal axes of the conventional cell.", "The remaining notes are on the crystal's structure and ground state.", "In a crystal of molecules, the gap in r²SCAN+rVV10 was typically 35 to 45% narrower than by G₀W₀ in our tests."], "caution": "Some of these results are doubtful; see the notes after them.", "values": {"refractive_index_at_long_wavelengths": 1.71, "electronic_permittivity": 2.91, "refractive_index_at_589_nm": 1.74, "refractive_index_at_589_nm_by_polarisation": {"along b": 1.72, "at 31° from a": 1.74, "at 39° from c": 1.75}, "birefringence_at_long_wavelengths": 0.04, "birefringence_at_589_nm": 0.031, "abbe_number": 30, "onset_of_direct_absorption_at_1_per_μm_eV": 4.17, "onset_above_band_gap_eV": 0.0, "onset_of_direct_absorption_at_10_per_μm_eV": 4.76, "direct_absorption_at_589_nm_per_μm": 0, "efficiency_of_an_ideal_solar_cell_0.5_μm_thick_by_direct_absorption_percent": 0.0}, "structure": {"cell": {"a": 5.172, "b": 16.975, "c": 6.721, "beta": 98.8}, "sites": [["C", "2a", 0.0294, 0, 0.316], ["C", "2a", 0.087, 0.745, 0.4666], ["C", "2a", 0.1571, 0.9933, 0.5327], ["C", "2a", 0.1991, 0.6653, 0.1932], ["C", "2a", 0.3001, 0.7125, 0.597], ["C", "2a", 0.418, 0.0792, 0.7619], ["C", "2a", 0.451, 0.6581, 0.5213], ["C", "2a", 0.4555, 0.499, 0.1923], ["H", "2a", -0.0079, 0.94, 0.2574], ["H", "2a", 0.045, 0.3207, 0.3345], ["H", "2a", 0.0323, 0.9585, 0.6165], ["H", "2a", 0.07, 0.0795, 0.1165], ["H", "2a", 0.1092, 0.2422, 0.8231], ["H", "2a", 0.1615, 0.5282, 0.6859], ["H", "2a", 0.1363, 0.3566, 0.0383], ["H", "2a", 0.1684, 0.8555, 0.9681], ["H", "2a", 0.2279, 0.3165, 0.5814], ["H", "2a", 0.2458, 0.5025, 0.1417], ["H", "2a", 0.3396, 0.73, 0.7533], ["H", "2a", 0.3759, 0.1073, 0.8996], ["H", "2a", 0.3857, 0.1292, 0.3871], ["H", "2a", 0.451, 0.9695, 0.9223], ["O", "2a", 0.0041, 0.872, 0.8872], ["O", "2a", 0.1525, 0.645, 0.0162], ["O", "2a", 0.1856, 0.0426, 0.1978], ["O", "2a", 0.1876, 0.0703, 0.6262], ["N", "2a", 0.048, 0.7195, 0.2725], ["N", "2a", 0.0755, 0.2973, 0.4784], ["N", "2a", 0.4051, 0.6352, 0.3253], ["S", "2a", 0.4799, 0.9484, 0.5687], ["Cl", "2a", 0.4532, 0.3136, 0.8983]], "relaxed_in": "r²SCAN+rVV10", "starting_structure": "a measured one from the Crystallography Open Database"}, "ground_state": {"method": "r²SCAN+rVV10", "program": "dft", "energy_above_hull_meV_per_atom": 186, "magnetic_order": "none"}, "notes_on_the_results": {"notes": ["Every transition is moved up by 0.93 eV, which makes the least direct gap 4.17 eV, as in HSE06. That is also its band gap, to within 0.02 eV.", "The transition across r²SCAN+rVV10's least direct gap, at the zone-boundary point k = (0.5, 0, 0), is weak: its Kane energy 2|p|²/m is 0.11 eV, as a mean over polarisations. Several states lie at each end, and the Kane energy is summed over those at one end. The first transition at that point whose mean Kane energy is 1 eV or more lies 0.60 eV higher.", "Some polarisation reaches 1 per μm at 4.17 eV, but from 4.56 to 4.71 eV none does, and only at 5.20 eV do they all. The first polarisation lies along b and the last nearly perpendicular to the ab plane, 90° apart. In between, the strongest absorption falls back to 0.00 per μm, at 4.64 eV.", "Up to 11 eV, the mean ε₂, smoothed by 0.1 eV, has 7 peaks, of which the lowest in energy and the most prominent are 0.42 at 4.3 eV, 3.0 at 4.9 eV, 1.3 at 6.2 eV and 2.3 at 7.3 eV.", "A weaker band lies below the main absorption, and the onset at 1 per μm may be either's."]}, "run_times": {"this_property": ["HSE06 single point with band energies (62 atoms, 10 k-points, bands at 7 k-points): 30 s on 16 vCPUs (AMD EPYC).", "r²SCAN+rVV10 single point with independent-particle optics (62 atoms, 30 k-points, 243 bands, k·p interpolation between the k-points): 86 s on 16 vCPUs (Intel Xeon).", "r²SCAN+rVV10 single point with independent-particle optics (62 atoms, 30 k-points, 1 k-point for the optics, 86 empty bands): 85 s on 16 vCPUs (Intel Xeon).", "Together these used 54 vCPU-minutes."]}}